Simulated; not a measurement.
{"formula": "LaIrAs", "space_group": "I4_1md", "property": "optical response and colour of a metal", "method": {"name": "r²SCAN", "program": "dft", "known_error": "In our tests on 21 metals, its reflectance near 633 nm missed the measured one by 4 percentage points in the median, but by 19 to 28 in copper, TiN and AuAl₂, and in an earlier test by 38 in VN."}, "notes": ["The spectrum is that of independent particles, without local fields or spin–orbit coupling. The free electrons' damping isn't calculated, but taken as 0.1 eV. The transitions between bands are smeared by 0.1 eV, and their lifetimes, which would smooth peaks and dips, are left out.", "A reflectance is a flat surface's at normal incidence, and the colour is that of its mirror reflection in daylight. They and ε are means over polarisations. The film is free-standing and has that mean ε, and the sunlight is AM1.5G. The sphere is far smaller than the wavelength, and a value for a range is a mean over photon energy.", "r²SCAN misplaces the f levels of La, so the transitions from or to them are unreliable.", "The lowest plasmon is taken as the first energy at which ε₁ rises through zero with an ε₂ under 2, or under 5 if that zero is sharp. The strongest peak of energy loss can lie far higher. Over 8 eV ε₁ often grazes zero, so the plasmon can be many eV wide, and another zero could have counted. Its energy hasn't been tested against measurement."], "values": {"unscreened_plasma_energy_of_free_electrons_eV": 3.05, "least_unscreened_plasma_energy_over_polarisations_eV": 2.69, "polarisation_of_plasmon_and_onset": "across c", "lowest_plasmon_eV": 14.37, "interband_onset_eV": null, "reflectance_percent": {"450 nm": 43, "550 nm": 48, "633 nm": 49, "650 nm": 49}, "permittivity_at_633_nm": {"ε1": 5.9, "ε2": 18}, "interband_ε2": {"0.5 eV": 20, "0.75 eV": 18, "1 eV": 22, "1.25 eV": 22, "1.5 eV": 18, "2 eV": 18, "3 eV": 11, "5 eV": 9.4}, "colour_CIELAB": {"L*": 75, "a*": -2, "b*": 5, "C*": 5}, "sunlight_absorbed_by_an_opaque_piece_percent": 52, "daylight_through_a_10_nm_film_percent": 27, "width_of_hyperbolic_range_eV": 0.0, "absorption_of_a_small_sphere_in_water_um2_per_um3": {"400 to 700 nm": 16, "700 to 1350 nm": 5.4}, "mean_interband_ε2_from_800_to_2500_nm": 20}, "structure": {"cell": {"a": 4.225, "c": 14.901}, "sites": [["La", "4a", 0, 0, 0], ["Ir", "4a", 0, 0, 0.4135], ["As", "4a", 0, 0, 0.5792]], "relaxed_in": "r²SCAN", "starting_structure": "a calculated one from the Materials Project"}, "ground_state": {"method": "r²SCAN", "program": "dft", "energy_above_hull_meV_per_atom": 56, "magnetic_order": "none"}, "notes_on_the_results": {"notes": ["The free electrons' plasma energy is 3.05 eV (3.2 across c and 2.7 along c). The plasmon is given for light polarised across c, where the crystal conducts best. That polarisation's ε₁ first rises through zero at 0.77 eV, but with an ε₂ of 19 that is too damped to count as a plasmon. The lowest zero that is sharp, or has little loss, is the plasmon at 14.37 eV.", "Up to 8 eV, the mean ε₂ of the transitions between bands has a local peak of 9.7 at 4.9 eV. For light polarised across c, the ε₂ of the transitions between bands is already over 1 at 0.3 eV, the lowest energy that is looked at, so no onset is given. A clear window, in which it stays under 1 just above the plasmon, is looked for only where the plasmon lies under 5 eV.", "At 633 nm, depending on the polarisation, it reflects 47% across c and 51% along c, a contrast of 4 points.", "The absorption of a small sphere of it in water has no strong, clear peak between 0.5 and 5 eV, but rises to 45 μm² per μm³ by 5 eV. The sphere's plasmon needs ε₁ near −3.5 and a small ε₂.", "From 7.08 eV to 7.78 eV, ε₁ is negative for one polarisation and positive for another, and that is the widest of several such stretches. But to count as hyperbolic it has to be larger in size than ε₂ in both, and no such range is 0.05 eV wide. Within that stretch it comes nearest at 7.32 eV, where ε is −0.50 + 6.1i across c and 0.71 + 6.2i along c."]}, "run_times": {"this_property": ["r²SCAN single point with independent-particle optics (6 atoms, 400 k-points, 73 empty bands): 24 min on 4 vCPUs (AMD EPYC)."]}}